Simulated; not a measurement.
{"formula": "Rb3CdZn2F9", "space_group": "P-3m1", "property": "Bader charges", "method": {"name": "r²SCAN, with Bader's analysis of the density", "program": "our DFT code", "known_error": "In our tests on over 100 crystals, our DFT code's and VASP's mean charges of an element differed by 0.01 e in the median, and by about 0.3 e at most, in perchlorates, where our DFT code's match a calculation with all the electrons."}, "notes": ["A Bader charge is not an oxidation state: in a salt it's usually smaller, and in an alloy it also counts how the atoms share the space.", "Our own script averages the atoms' charges, and gives any maximum of the density on a bond between two like atoms of a non-metal or metalloid to those atoms.", "The remaining notes are on the crystal's structure and ground state.", "The gap of a halide in r²SCAN is typically 25 to 35% too narrow, by our tests."], "values": {"mean_charges_e": {"Rb": 0.9, "Cd": 1.49, "Zn": 1.52, "F": -0.8}, "mean_basin_volumes_Å3": {"Rb": 22.7, "Cd": 13.6, "Zn": 8.5, "F": 13.8}}, "structure": {"cell": {"a": 5.939, "c": 7.294}, "sites": [["Rb", "1a", 0, 0, 0], ["Rb", "2d", "1/3", "2/3", 0.3316], ["Cd", "1b", 0, 0, 0.5], ["Zn", "2d", "1/3", "2/3", 0.8436], ["F", "3e", 0.5, 0, 0], ["F", "6i", 0.1742, 0.8258, 0.6788]], "relaxed_in": "r²SCAN", "starting_structure": "a calculated one from the Alexandria database"}, "ground_state": {"method": "r²SCAN", "program": "our DFT code", "energy_above_hull_meV_per_atom": 1, "magnetic_order": "none"}, "run_times": {"this_property": ["Our DFT code, r²SCAN single point with Bader charges (15 atoms, 240 k-points): 32 s on 4 vCPUs (Intel Xeon)."]}}